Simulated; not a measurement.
{"formula": "Ag2CdSnTe2Se2", "space_group": "Fmm2", "property": "shifts of the vibrations at Γ with pressure", "method": {"name": "harmonic modes at Γ, from force constants by displacements in r²SCAN+rVV10, in cells with 2% less and more volume, with the shape and atoms relaxed", "program": "The DFT code, with our own scripts for the modes and their slopes", "known_error": "In our only test on a metal, Sb, the slope was nearly twice the measured one, while in 14 insulators without moments, half of 62 measured slopes, all under 10 cm⁻¹ per GPa, were met within 0.4."}, "notes": ["A Grüneisen parameter is −d ln ν/d ln V, and a slope is that times the frequency over the bulk modulus, both at zero pressure and 0 K.", "Under 50 cm⁻¹ neither a Grüneisen parameter nor a slope counts as a value, since a small error in the forces can change them much.", "In our tests, two codes' Grüneisen parameters differed by up to 0.15 for lines above 170 cm⁻¹, and mostly by up to 0.4 for those from 90 to 150, and none under 90 was compared. For a line near 90 cm⁻¹ that pressure softens fast, they were −5.9 and −4.4.", "In our tests on 20 non-magnetic metals in r²SCAN, 1.5 times the k-points along each axis changed the highest line's Grüneisen parameter by 3% or less in 18, and by 10 and 14% in the other two.", "The k-points can move a metal's low modes far: in our tests a denser mesh raised one by half in one metal, and made a large imaginary one real in another.", "The values leave out spin–orbit coupling.", "The remaining notes are on the crystal's structure and ground state.", "r²SCAN+rVV10 puts Cu's and Ag's filled d levels too high, so such a compound's gap is typically 0.6 to 1.1 eV too narrow, and can close."], "caution": "Some of these results are doubtful; see the notes after them.", "structure": {"cell": {"a": 8.651, "b": 8.917, "c": 12.577}, "sites": [["Ag", "8b", 0.25, 0.25, 0], ["Cd", "4a", 0, 0, 0.227], ["Sn", "4a", 0, 0, 0.733], ["Te", "8c", 0, 0.2483, 0.8635], ["Se", "8d", 0.2396, 0, 0.6099]], "relaxed_in": "r²SCAN+rVV10", "starting_structure": "a calculated one from the Open Quantum Materials Database"}, "values": {"highest_mode_slope_cm-1_per_GPa": 5.4, "highest_mode_gruneisen_parameter": 1.24, "least_gruneisen_parameter_of_modes_from_50_cm-1": -1.1, "modes": [{"frequency_cm-1": 18, "symmetry": "B1", "allowed_in": "Raman and infrared", "gruneisen_parameter": null, "slope_cm-1_per_GPa": null, "kinetic_energy_and_motion": "Ag 30%, Cd 27%, Se 19%"}, {"frequency_cm-1": 26, "symmetry": "B2", "allowed_in": "Raman and infrared", "gruneisen_parameter": null, "slope_cm-1_per_GPa": null, "kinetic_energy_and_motion": "Ag 41%, Cd 22%, Te 21%"}, {"frequency_cm-1": 29, "symmetry": "A2", "allowed_in": "Raman", "gruneisen_parameter": null, "slope_cm-1_per_GPa": null, "kinetic_energy_and_motion": "Ag 72%, Te 20%"}, {"frequency_cm-1": 50, "symmetry": "B2", "allowed_in": "Raman and infrared", "gruneisen_parameter": null, "slope_cm-1_per_GPa": null, "kinetic_energy_and_motion": "Ag 49%, Te 33%"}, {"frequency_cm-1": 52, "symmetry": "A1", "allowed_in": "Raman and infrared", "gruneisen_parameter": -1.1, "slope_cm-1_per_GPa": -1.1, "kinetic_energy_and_motion": "Cd 43%, Sn 24%, Te 23%"}, {"frequency_cm-1": 54, "symmetry": "B1", "allowed_in": "Raman and infrared", "gruneisen_parameter": -0.5, "slope_cm-1_per_GPa": -0.6, "kinetic_energy_and_motion": "Ag 50%, Se 25%, Sn 17%"}, {"frequency_cm-1": 107, "symmetry": "B2", "allowed_in": "Raman and infrared", "gruneisen_parameter": 1.5, "slope_cm-1_per_GPa": 3.4, "kinetic_energy_and_motion": "Ag 46%, Cd 30%"}, {"frequency_cm-1": 107, "symmetry": "A1", "allowed_in": "Raman and infrared", "gruneisen_parameter": 2.2, "slope_cm-1_per_GPa": 4.9, "kinetic_energy_and_motion": "Ag 74%"}, {"frequency_cm-1": 116, "symmetry": "B1", "allowed_in": "Raman and infrared", "gruneisen_parameter": 2.2, "slope_cm-1_per_GPa": 5.4, "kinetic_energy_and_motion": "Ag 44%, Cd 32%"}, {"frequency_cm-1": 127, "symmetry": "B1", "allowed_in": "Raman and infrared", "gruneisen_parameter": 1.9, "slope_cm-1_per_GPa": 5.0, "kinetic_energy_and_motion": "Te 51%, Ag 42%"}, {"frequency_cm-1": 131, "symmetry": "A2", "allowed_in": "Raman", "gruneisen_parameter": 1.8, "slope_cm-1_per_GPa": 4.9, "kinetic_energy_and_motion": "Te 70%, Se 21%"}, {"frequency_cm-1": 138, "symmetry": "A1", "allowed_in": "Raman and infrared", "gruneisen_parameter": 1.5, "slope_cm-1_per_GPa": 4.2, "kinetic_energy_and_motion": "Te 69%, Se 19%"}, {"frequency_cm-1": 140, "symmetry": "B2", "allowed_in": "Raman and infrared", "gruneisen_parameter": 2.0, "slope_cm-1_per_GPa": 5.8, "kinetic_energy_and_motion": "Te 57%, Cd 31%"}, {"frequency_cm-1": 154, "symmetry": "A1", "allowed_in": "Raman and infrared", "gruneisen_parameter": 1.3, "slope_cm-1_per_GPa": 4.2, "kinetic_energy_and_motion": "Te 57%, Se 36%"}, {"frequency_cm-1": 159, "symmetry": "B2", "allowed_in": "Raman and infrared", "gruneisen_parameter": 2.7, "slope_cm-1_per_GPa": 9.0, "kinetic_energy_and_motion": "Se 64%, Ag 29%; stretches Ag–Se"}, {"frequency_cm-1": 161, "symmetry": "B1", "allowed_in": "Raman and infrared", "gruneisen_parameter": 2.4, "slope_cm-1_per_GPa": 7.9, "kinetic_energy_and_motion": "Se 68%, Cd 21%"}, {"frequency_cm-1": 166, "symmetry": "A1", "allowed_in": "Raman and infrared", "gruneisen_parameter": 1.6, "slope_cm-1_per_GPa": 5.7, "kinetic_energy_and_motion": "Se 64%, Cd 27%"}, {"frequency_cm-1": 170, "symmetry": "A2", "allowed_in": "Raman", "gruneisen_parameter": 2.17, "slope_cm-1_per_GPa": 7.7, "kinetic_energy_and_motion": "Se 71%, Ag 19%; stretches Ag–Se"}, {"frequency_cm-1": 185, "symmetry": "B2", "allowed_in": "Raman and infrared", "gruneisen_parameter": 1.38, "slope_cm-1_per_GPa": 5.3, "kinetic_energy_and_motion": "Sn 56%, Te 42%"}, {"frequency_cm-1": 206, "symmetry": "B1", "allowed_in": "Raman and infrared", "gruneisen_parameter": 1.31, "slope_cm-1_per_GPa": 5.6, "kinetic_energy_and_motion": "Se 59%, Sn 40%; stretches Sn–Se"}, {"frequency_cm-1": 210, "symmetry": "A1", "allowed_in": "Raman and infrared", "gruneisen_parameter": 1.24, "slope_cm-1_per_GPa": 5.4, "kinetic_energy_and_motion": "Se 47%, Sn 46%; stretches Sn–Se"}], "bulk_modulus_GPa": 48, "percent_change_of_axes_for_1_percent_of_volume": {"a": 0.36, "b": 0.29, "c": 0.35}}, "ground_state": {"method": "r²SCAN+rVV10", "program": "dft", "energy_above_hull_meV_per_atom": 49, "magnetic_order": "none"}, "notes_on_the_results": {"notes": ["If it's really a metal, free electrons largely hide the infrared lines.", "The lowest frequency is too near zero to tell whether the crystal would distort, since for such a vibration a real one under 20 cm⁻¹ can't be told from an imaginary one.", "A separate calculation of its harmonic spectrum, by frozen waves, found no imaginary mode at its own wavevectors."]}, "run_times": {"this_property": ["r²SCAN+rVV10 relaxation in a fixed cell, 6 runs (8 atoms, 400 k-points): from 20 s (1 step) to 58 s (6 steps) on 16 vCPUs (AMD EPYC), summing to 3.0 min.", "r²SCAN+rVV10 finite-difference Γ-point phonons with their ground state, 3 runs (8 atoms, 400 k-points): 8.4 to 12 min each on 16 vCPUs (AMD EPYC), summing to 30 min.", "Together these used 8.9 vCPU-hours."]}}